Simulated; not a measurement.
{"formula": "Sr3RuN3", "space_group": "Cmcm", "property": "band gap", "method": {"name": "HSE06, without phonons or spin–orbit coupling", "program": "dft", "known_error": "In our one test on a magnet of a 4d or 5d metal HSE06's gap was about 2 eV wider than the measured one, and in 44 magnetic insulators of 3d metals it missed by 0.7 eV on average."}, "notes": ["HSE06's band edges were sought on its k-mesh, at points where the ground state's bands lie at or near their edges, and where its own levels pointed to a narrower gap. So a place that symmetry doesn't fix is usually taken from those bands, and is only rough.", "An atomic sphere holds only a third to three quarters of a 4d or 5d ion's spin.", "Coordinates of k are in the reciprocal axes of the conventional cell.", "The remaining notes are on the crystal's structure and ground state.", "r²SCAN can choose the wrong magnetic order, or give one to a crystal that really has none."], "caution": "Some of these results are doubtful; see the notes after them.", "values": {"band_gap_eV": 0.88, "gap_type": "indirect", "valence_top_at": "zone-boundary point k = (0, 1, 0)", "conduction_bottom_at": "near k = (0.45, 0.04, 0)", "least_direct_gap_eV": 0.93, "least_direct_gap_at": "near k = (0.48, 0, 0)", "sizes_of_the_largest_moments_within_atomic_spheres_μB": {"Ru": 0.43, "N": 0.13}}, "structure": {"cell": {"a": 8.849, "b": 10.809, "c": 5.374}, "sites": [["Sr", "4c", 0, 0.1075, 0.25], ["Sr", "8g", 0.2093, 0.382, 0.25], ["Ru", "4c", 0, 0.6953, 0.25], ["N", "4c", 0, 0.8755, 0.25], ["N", "8g", 0.1939, 0.628, 0.25]], "relaxed_in": "r²SCAN", "starting_structure": "a calculated one from the Alexandria database"}, "ground_state": {"method": "r²SCAN", "program": "dft", "energy_above_hull_meV_per_atom": 0, "band_gap_eV": 0.15, "magnetic_order": "antiferromagnetic"}, "notes_on_the_results": {"notes": ["HSE06 can hold up moments and open a false gap in a compound of a 4d or 5d metal that is really a metal, as many ruthenates and molybdates are.", "The remaining notes are on the crystal's structure and ground state.", "Calculated moments can open a gap as narrow as this crystal's in one that is really a metal, as r²SCAN's do in TaSe₂, though a real gap may also be wider.", "The ground state leaves out spin–orbit coupling, which is strong on Ru, and can change or remove the moments, and with them the order and any gap."]}, "run_times": {"this_property": ["HSE06 single point with band energies, 4 runs (14 atoms, 36 k-points, spin-polarised): from 49 s (bands at 8 k-points) to 68 s (bands at 14 k-points) on 16 vCPUs (AMD EPYC), summing to 4.0 min.", "PBEsol+U single point, 4 runs (14 atoms, 3×3×3 k-mesh, spin-polarised): 8 to 16 s each on 4 vCPUs (AMD EPYC), summing to 51 s.", "PBEsol+U search for the lowest filling of the orbitals (14 atoms, 3×3×3 k-mesh, spin-polarised, light settings): 12 s on 4 vCPUs (AMD EPYC).", "Together these used 68 vCPU-minutes."]}}